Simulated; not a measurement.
{"formula": "Sr5Ag2N", "space_group": "Fmmm", "property": "orbital make-up of the electronic states", "method": {"name": "r²SCAN+rVV10, with Löwdin's projections of the states", "program": "our DFT code", "known_error": "In our tests on 61 crystals, our DFT code and VASP agreed within 0.05 eV on a centre and 1 point on a share nine times in ten, but another choice of orbitals often changes a share by 10 to 60% of itself, and typically moves a centre by 0.1 eV, or by 0.3 for an early metal's d and 0.7 for a metal's p."}, "notes": ["Our DFT code projects the states on free atoms' orbitals, made orthogonal by Löwdin's method, and our own script averages over energy, so counts and shares are approximate.", "A shell's centre is the mean energy of the middle 80% of its filled states, over all its element's atoms, and its marks are the means around their 10% and 90% points. Its count includes its share of the bonds, so a formally empty shell has one too.", "What a shell has below the lowest energy that is counted, as in the 2s bands of N, O and F, is left out, so its count can be short.", "Energies are from the Fermi level, and states are counted down to −12 eV. A shell may have gaps between its marks, so its centre is a mean and needn't be a level. Weight in a distant band can pull a mark far out, and the centre too.", "Densities of states are of both spins, and are converged to about 5%, except beside narrow peaks and in dips. Those at the Fermi level are averaged over about 0.1 eV, so beside a steep edge they take in its tail.", "The rest of the states lies in shells that aren't named, such as most elements' outer s, or in no orbital, as between the atoms. Most metals' empty p shells aren't projected on, so their neighbours' counts and shares take in part of that weight.", "The empty d shell of Sr is projected on for the shares, and not for the counts.", "The d shell of Sr is wide enough to take in part of the neighbours' states, so its weight at the Fermi level can be too high."], "values": {"filled_shells": {"Ag 4d": {"electrons_per_atom": 9.9, "centre_eV": -5.14, "lower_mark_eV": -5.7, "upper_mark_eV": -4.6}, "N 2p": {"electrons_per_atom": 4.9, "centre_eV": -2.2, "lower_mark_eV": -2.7, "upper_mark_eV": -1.3}}, "states_at_the_fermi_level_per_eV_per_atom": 0.68, "mean_states_per_eV_per_atom_in_ranges_from_the_fermi_level": {"−1.5 to 0 eV": 0.44, "−0.3 to 0 eV": 0.51, "0 to 0.3 eV": 0.88, "0 to 1.5 eV": 0.72}, "shares_at_the_fermi_level_percent": {"Sr 4d": 66, "N 2p": 4, "Ag 4d": 1, "the rest": 29}, "states_at_the_fermi_level_per_eV_per_atom_of_its_element": {"Sr 4d": 0.72, "Ag 4d": 0.023, "N 2p": 0.22}}, "structure": {"cell": {"a": 5.234, "b": 13.559, "c": 15.337}, "sites": [["Sr", "4a", 0, 0, 0], ["Sr", "16m", 0, 0.1334, 0.3784], ["Ag", "8i", 0, 0, 0.2084], ["N", "4b", 0, 0, 0.5]], "relaxed_in": "r²SCAN+rVV10", "starting_structure": "a calculated one from the Alexandria database"}, "ground_state": {"method": "r²SCAN+rVV10", "program": "our DFT code", "energy_above_hull_meV_per_atom": 74, "magnetic_order": "none"}, "notes_on_the_results": {"notes": ["Within 1.5 eV of the Fermi level the density of states, per eV and atom and averaged over about 0.1 eV, is highest (0.99) at +0.25 eV. It stays above half of that from −0.18 to +0.72 eV. Within 1.5 eV of the Fermi level it is lowest (0.32) at −0.75 eV."]}, "run_times": {"this_property": ["Our DFT code, r²SCAN+rVV10 single point with density of states, 2 runs (8 atoms, 8×8×8 k-mesh, 14×14×14 k-mesh for the density of states): 37 to 47 s each on 16 vCPUs.", "Of these, the runs added for the analysis of the shells (methods run: r²SCAN+rVV10) used 13 vCPU-minutes.", "Of these, the runs added for the analysis of the Fermi level (methods run: r²SCAN+rVV10) used 9.9 vCPU-minutes.", "A calculation may also rest on runs that weren't added for it."]}}